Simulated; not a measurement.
{"reaction": "ZnH2 → ZnH + H", "what": "Loss of H from zinc dihydride as a radical, in the gas", "about": "Each species is calculated as one uncharged molecule in vacuum, in its lowest form found, whatever its form in a real solid, liquid or vapour. Molecules are chosen to fill series, and some have never been made.", "series": ["Loss of H from MH2 as a radical, in the gas", "Loss of X from ZnHX as a radical, in the gas", "Loss of X from ZnX2 as a radical, in the gas", "Loss of H from ZnHZ as a radical, in the gas"], "method": {"program": "The DFT code, in Gaussian basis sets, with all electrons and scalar relativity (X2C).", "structures": "Shapes, conformers and spins were searched with the learned potential OrbMol-v2. The lowest few of each spin were then relaxed in PBE0-D3(BJ), which also gave the harmonic vibrations. That used x2c-TZVPPall on C and H, and the energies' basis on other atoms.", "energies": "Single points on those structures, each with a search for lower electronic states, in x2c-TZVPPall (quadruple zeta from K on) with added diffuse functions, and with no counterpoise correction. Open shells are unrestricted, and so is a singlet where that lowers it. Each species has the spin that is lowest in ωB97M-V, which is the main method. ωB97M(2) is a double hybrid.", "CCSD(T)": "On restricted Hartree–Fock orbitals, in x2c-TZVPPall, plus MP2's change on going to x2c-QZVPPall with added diffuse functions. Hf to Hg instead have cc-pwCVTZ-PP and cc-pwCVQZ-PP, with core potentials. The valence is correlated, with any shells just under it, and the rest is frozen. It isn't extrapolated to a complete basis.", "thermal_terms": "An ideal gas at 1 bar, of rigid rotors with PBE0-D3(BJ)'s unscaled harmonic vibrations. The entropy of modes under about 100 cm⁻¹ is damped by Grimme's formula. Only one conformer counts, so entropies and free energies of floppy molecules are rough. All the methods share these terms, and the spin–orbit shift.", "charges_and_bond_orders": "Intrinsic charges and spin populations come from the DFT code's own form of intrinsic atomic orbitals, and bond orders are Wiberg–Mayer indices in similar orbitals.", "spin_orbit_coupling": "Only degenerate radicals' first-order lowering is counted, from their PBE0 orbitals, or for a free atom from the DFT code's built-in PBE atom."}, "check_against_measurements": "On 36 measured main-group bond enthalpies (nearly all to H, halogens or alkyls, and none of them to Ga or In), ωB97M-V is off by a mean of 10 kJ/mol (3.1%), and passes the marks that were set beforehand. Its changes between like molecules are 18% off, and 40 of the 40 clear ones have the right sign. The other methods' mean errors are PBE0-D3(BJ) 4.7% on 39, r²SCAN-D4 5.4% on 39, ωB97M(2) 3.3%, CCSD(T) 3.3% on 38. Cases that the two ωB97M functionals were probably fitted to don't count for those.", "check_of_the_search": "Of 139 random reactions that were searched again, with 2.5 times the effort and other random starts, 0 of 263 species and 2 of 32 saddles came out over 4 kJ/mol lower. The largest fall in a barrier was 41 kJ/mol (13%). The reaction enthalpies moved by a mean of 0.1 kJ/mol (0.04%). That leaves out 1 whose repeat hadn't ended.", "products_less_reactants": {"enthalpy_at_298_K_kJ_per_mol": {"ωB97M-V": 333.4, "PBE0-D3(BJ)": 315.1, "r²SCAN-D4": 322.6, "ωB97M(2)": 332.9, "CCSD(T)": 339.8}, "agreement": "The 5 values agree on its sign. They span 25 kJ/mol, or 7% of ωB97M-V's.", "its_parts_kJ_per_mol": {"ωB97M-V electronic energy": 349.7, "spin–orbit shift": 0.0, "PBE0-D3(BJ) zero-point energy": -21.8, "heating to 298 K": 5.5}, "PBE0-D3(BJ)_entropy_at_298_K_J_per_mol_K": 118, "ωB97M-V_Gibbs_energy_at_1_bar_kJ_per_mol": {"298 K": 298, "500 K": 274, "700 K": 249}, "D3(BJ)_dispersion's_part_of_PBE0's_value_kJ_per_mol": 0.7}, "the_broken_bond_in_PBE0-D3(BJ)": {"ligand": "H", "distances_Å": {"Zn–H": 1.527}, "bond_order": 0.51, "relaxed_force_constant_N_per_m": 222, "ligand's_intrinsic_charge_e": -0.51, "ligand's_Bader_charge_e": -0.37, "electronic_energy_to_part_the_unrelaxed_fragments_kJ_per_mol": 333, "their_relaxation_afterwards_kJ_per_mol": {"the rest": -3, "the ligand": 0}}, "ceilings_on_the_rate": {"method": "A rough ceiling, as no path was searched: the equilibrium constant, times the rate at which the two products would rejoin if every collision of hard spheres 5 Å across did so, and at most kT/h. A barrier to rejoining, a change of spin or the need to line up makes the real rate lower, perhaps by powers of ten. It's the forward rate alone, in the high-pressure limit, so a small molecule at a reactor's pressure can be far slower, and a surface far faster. The rates aren't checked against measurements, and an error of 10 kJ/mol changes one 8-fold at 300 °C. The methods share their entropies, whose error can be tenfold too, and isn't in the spread.", "200 °C": {"log10_of_the_rate_per_s": {"ωB97M-V": -20.0, "PBE0-D3(BJ)": -18.0, "r²SCAN-D4": -18.8, "ωB97M(2)": -19.9, "CCSD(T)": -20.7}, "spread_across_methods_in_powers_of_ten": 2.7, "in_ωB97M-V": {"set_by": "the products' parting", "ΔH_kJ_per_mol": 335, "log10_of_the_prefactor_of_exp(−ΔH/RT)_per_s": 17.0}}, "300 °C": {"log10_of_the_rate_per_s": {"ωB97M-V": -13.6, "PBE0-D3(BJ)": -11.9, "r²SCAN-D4": -12.6, "ωB97M(2)": -13.5, "CCSD(T)": -14.2}, "spread_across_methods_in_powers_of_ten": 2.2, "in_ωB97M-V": {"set_by": "the products' parting", "ΔH_kJ_per_mol": 336, "log10_of_the_prefactor_of_exp(−ΔH/RT)_per_s": 17.0}}, "400 °C": {"log10_of_the_rate_per_s": {"ωB97M-V": -9.1, "PBE0-D3(BJ)": -7.6, "r²SCAN-D4": -8.2, "ωB97M(2)": -9.0, "CCSD(T)": -9.6}, "spread_across_methods_in_powers_of_ten": 1.9, "in_ωB97M-V": {"set_by": "the products' parting", "ΔH_kJ_per_mol": 337, "log10_of_the_prefactor_of_exp(−ΔH/RT)_per_s": 17.1}}}, "species": [{"species": "ZnH2", "name": "zinc dihydride", "formula": "H2Zn", "spin": "singlet", "starts_relaxed": {"by the learned potential": 8, "by DFT, until clearly higher": 3}, "in_PBE0-D3(BJ)": {"bonds_to_the_centre": [{"ligand": "H", "count": 2, "distances_Å": {"Zn–H": 1.527}, "bond_order": 0.51, "relaxed_force_constant_N_per_m": 222, "ligand's_intrinsic_charge_e": -0.51}], "angles_degrees": {"H–Zn–H": [180]}, "centre's_charge_e": {"intrinsic": 1.02, "Bader": 0.73}, "dipole_moment_D": 0.0, "highest_filled_level_eV": -8.05, "orbital_gap_eV": 7.32, "zero_point_energy_kJ_per_mol": 31.2, "entropy_at_298_K_J_per_mol_K": 201, "strongest_harmonic_infrared_bands_[cm⁻¹,km/mol]": [[662, 300], [1944, 315]], "atoms_Å": "Zn 0.000 0.000 0.000; H 1.428 -0.131 0.524; H -1.428 0.131 -0.524"}}, {"species": "ZnH", "name": "zinc monohydride", "formula": "HZn", "spin": "doublet", "⟨S²⟩_in_ωB97M-V": 0.756, "starts_relaxed": {"by the learned potential": 8, "by DFT, until clearly higher": 1}, "in_PBE0-D3(BJ)": {"bonds_to_the_centre": [{"ligand": "H", "count": 1, "distances_Å": {"Zn–H": 1.599}, "bond_order": 0.59, "relaxed_force_constant_N_per_m": 145, "ligand's_intrinsic_charge_e": -0.54}], "centre's_charge_e": {"intrinsic": 0.54, "Bader": 0.32}, "centre's_intrinsic_spin_population": 0.54, "dipole_moment_D": 0.49, "highest_filled_level_eV": -5.47, "orbital_gap_eV": 3.16, "zero_point_energy_kJ_per_mol": 9.4, "entropy_at_298_K_J_per_mol_K": 204, "strongest_harmonic_infrared_bands_[cm⁻¹,km/mol]": [[1575, 178]], "atoms_Å": "Zn 0.000 0.000 0.000; H -1.233 0.413 0.929"}}, {"species": "H", "name": "hydrogen atom", "formula": "H", "smiles": "[H]", "spin": "doublet", "⟨S²⟩_in_ωB97M-V": 0.75}], "run_times": ["search over shapes, conformers and spins, with the learned potential OrbMol-v2, 2 runs (2 to 3 atoms): 14 to 16 s each on 4 vCPUs (AMD EPYC).", "PBE0-D3(BJ) relaxations and vibrations, in the DFT code, 3 runs (1 to 3 atoms): 4 to 23 s each on 4 vCPUs (AMD EPYC, Intel Xeon).", "single points in four functionals, with PBE0's charges and bond orders, in the DFT code, 3 runs (1 to 3 atoms): 7 to 15 s each on 4 vCPUs (AMD EPYC, Intel Xeon).", "CCSD(T) in a triple-zeta basis, and MP2 in a quadruple-zeta one, in the DFT code, 3 runs (1 to 3 atoms): 2 to 11 s each on 4 vCPUs (AMD EPYC).", "PBE0-D3(BJ) single points of the two unrelaxed fragments, in the DFT code (2 atoms): 5 s on 4 vCPUs (AMD EPYC)."]}